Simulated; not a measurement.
{"formula": "Sc2AlMoO6", "space_group": "R3", "property": "electric field gradients and quadrupole couplings", "method": {"name": "r²SCAN+U (U = 2.7 eV on Mo)", "program": "our DFT code", "known_error": "In our tests on 74 crystals, none a known magnet or with a U, 83 quadrupole couplings lay typically 10% from the measured ones, but small ones can be far off, and in four salts with nearly degenerate d orbitals Fe's Mössbauer splittings were mostly 1.6 to 3 times too large."}, "notes": ["The gradients are for atoms at rest. Vzz is the tensor's principal value of largest size. A coupling is the size of eQVzz/h, for the isotope's tabulated quadrupole moment Q (Stone, IAEA, INDC(NDS)-0833, 2021). A site's number counts its element's sites in the structure's order.", "The gradients are those of the magnetic state, whose order, uneven filling of the orbitals or slight distortion can give a site a gradient or an asymmetry that the structure's symmetry forbids. Where it makes a site's atoms differ, the largest is given. An NQR line leaves out the hyperfine field of that order, which would split it.", "The remaining notes are on the crystal's structure and ground state.", "In r²SCAN+U, our DFT code puts Mo₂O₃, of which our lists have no measured sample, 0.2 eV per Mo below a mixture of Mo and MoO₂, with the metal at its fitted energy. VASP, whose U acts on other orbitals, puts it 0.1 eV above. So the energy of a reaction in which trivalent Mo changes its valence is unsure by a few tenths of an eV per Mo, which can bear on the energy above the hull.", "The gap in r²SCAN+U may be too narrow, but a U on Mo or W can also open a gap in a crystal that is really a metal.", "r²SCAN+U can choose the wrong magnetic order, or give one to a crystal that really has none."], "values": {"sites": {"Sc1": {"Vzz_1e21_V_per_m2": 1.52, "asymmetry": 0.0, "isotope": "45Sc", "quadrupole_coupling_size_MHz": 8.1, "highest_NQR_line_MHz": 1.73}, "Sc2": {"Vzz_1e21_V_per_m2": 4.45, "asymmetry": 0.0, "isotope": "45Sc", "quadrupole_coupling_size_MHz": 23.7, "highest_NQR_line_MHz": 5.07}, "Al": {"Vzz_1e21_V_per_m2": 0.162, "asymmetry": 0.02, "Vzz_axis": "along c", "isotope": "27Al", "quadrupole_coupling_size_MHz": 0.574, "highest_NQR_line_MHz": 0.172}, "Mo": {"Vzz_1e21_V_per_m2": 0.57, "asymmetry": 0.03, "isotope": "95Mo", "quadrupole_coupling_size_MHz": 0.305, "highest_NQR_line_MHz": 0.092}, "O1": {"Vzz_1e21_V_per_m2": 4.17, "asymmetry": 0.36, "isotope": "17O", "quadrupole_coupling_size_MHz": 2.58, "highest_NQR_line_MHz": 0.755}, "O2": {"Vzz_1e21_V_per_m2": 3.86, "asymmetry": 0.35, "isotope": "17O", "quadrupole_coupling_size_MHz": 2.39, "highest_NQR_line_MHz": 0.701}}}, "structure": {"cell": {"a": 5.21, "c": 13.876}, "sites": [["Sc", "3a", 0, 0, 0], ["Sc", "3a", 0, 0, 0.5], ["Al", "3a", 0, 0, 0.2084], ["Mo", "3a", 0, 0, 0.7087], ["O", "9b", 0.0342, 0.3341, 0.2748], ["O", "9b", 0.0517, 0.6756, 0.782]], "relaxed_in": "r²SCAN+U (U = 2.7 eV on Mo)", "starting_structure": "a calculated one from the Alexandria database"}, "ground_state": {"method": "r²SCAN+U", "program": "our DFT code", "energy_above_hull_meV_per_atom": 58, "magnetic_order": "antiferromagnetic"}, "notes_on_the_results": {"notes": ["By Löwdin's projections, Al's p orbital along the axis of Vzz holds 0.45 electrons, and the two across it 0.45 each on average. These counts move charge from anions to cations, so they compare only between sites with like neighbours, and to about 0.03 electron. In our tests an imbalance of under 0.2 electron followed the gradient poorly."]}, "run_times": {"this_property": ["Our DFT code, r²SCAN+U single point with electric field gradients (20 atoms, 216 k-points, spin-polarised): 90 s on 16 vCPUs (AMD EPYC).", "Our DFT code, r²SCAN+U single point (20 atoms, 216 k-points, spin-polarised): 79 s on 16 vCPUs (AMD EPYC).", "Together these used 45 vCPU-minutes."]}}